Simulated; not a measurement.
{"formula": "C9H8BrNO2", "space_group": "P-1", "property": "band gap", "method": {"name": "HSE06, without phonons or spin–orbit coupling, but for the values that name the coupling", "program": "dft", "known_error": ""}, "notes": ["Coordinates of k are in the reciprocal axes of the conventional cell."], "structure": {"cell": {"a": 6.844, "b": 6.886, "c": 9.593, "alpha": 102.87, "beta": 95.34, "gamma": 104.39}, "sites": [["C", "2i", 0.0033, 0.2759, 0.0615], ["C", "2i", 0.0317, 0.6863, 0.6839], ["C", "2i", 0.0944, 0.8651, 0.2844], ["C", "2i", 0.0889, 0.3236, 0.2083], ["C", "2i", 0.105, 0.2293, 0.8123], ["C", "2i", 0.1441, 0.2882, 0.9584], ["C", "2i", 0.211, 0.7762, 0.9731], ["C", "2i", 0.2428, 0.7404, 0.7221], ["C", "2i", 0.3325, 0.7842, 0.866], ["H", "2i", 0.0383, 0.3466, 0.428], ["H", "2i", 0.0754, 0.9376, 0.3931], ["H", "2i", 0.1771, 0.7501, 0.2924], ["H", "2i", 0.1898, 0.9837, 0.2426], ["H", "2i", 0.2539, 0.3703, 0.2383], ["H", "2i", 0.285, 0.803, 0.0828], ["H", "2i", 0.3037, 0.3554, 1.0058], ["H", "2i", 0.4969, 0.8223, 0.8941], ["O", "2i", 0.2546, 0.2346, 0.6069], ["O", "2i", 0.4575, 0.3327, 0.8114], ["N", "2i", 0.2842, 0.268, 0.7399], ["Br", "2i", 0.4124, 0.7486, 0.5779]], "relaxed_in": "r²SCAN+rVV10", "starting_structure": "a measured one from the Crystallography Open Database"}, "values": {"band_gap_eV": 2.69, "gap_type": "indirect", "valence_top_at": "Γ", "conduction_bottom_at": "zone-boundary point k = (0, 0, 0.5)", "least_direct_gap_eV": 2.77, "least_direct_gap_at": "Γ", "band_gap_with_spin_orbit_eV": 2.68}, "ground_state": {"method": "r²SCAN+rVV10", "program": "dft", "energy_above_hull_meV_per_atom": 425, "band_gap_eV": 1.98, "magnetic_order": "none"}, "notes_on_the_results": {"notes": ["The gap with spin–orbit coupling is HSE06's, less the 0.01 eV that the coupling takes from the gap in r²SCAN on this structure.", "The remaining notes are on the crystal's structure and ground state.", "Its volume ends 9% smaller and its cell's b ends 7% shorter than in the measured structure from which it began. The calculation leaves out thermal and zero-point expansion."]}, "run_times": {"this_property": ["HSE06 single point with band energies (42 atoms, 24 k-points, bands at 7 k-points): 29 s on 16 vCPUs (AMD EPYC).", "r²SCAN single point, 2 runs (42 atoms): 6 s (24 k-points) and 17 s (112 k-points) on 16 vCPUs.", "r²SCAN single point with band energies, 2 runs (42 atoms, 24 k-points): 13 s (bands at 45 k-points) and 18 s (bands at 90 k-points) on 16 vCPUs (AMD EPYC).", "r²SCAN+SOC single point with band energies (42 atoms, 24 k-points, with a search for the band edges over many further k-points): 19 s on 16 vCPUs (AMD EPYC).", "Together these used 27 vCPU-minutes.", "Of these, the runs added for a study of the band edges with spin–orbit coupling (methods run: r²SCAN, r²SCAN+SOC) used 19 vCPU-minutes.", "A calculation may also rest on runs that weren't added for it."]}}